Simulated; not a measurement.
{"material": "amorphous SiO₂/largely crystalline HfO₂ with an oxide layer of 75% Ca and 25% Na", "family": "dipole layers between amorphous silica and largely crystalline hafnia", "design": {"dopant": "Ca", "codopant": "Na", "share": 25}, "added_cations_1e14_per_cm2": {"Ca": 5.44, "Na": 1.81}, "method": "Learned potentials made this structure. NEP89 quenched the two films, and PET-MAD relaxed them, and then, with every mass set to 25 u, melted the middle of the stack at 5000 K, held it at 3200 K for 4.5 ps, cooled it to 1400 K in 9 ps and then to 100 K, and relaxed it. r²SCAN at 500 eV (PAW, Γ point, dipole correction) then relaxed it for up to 12 steps, towards 0.12 eV/Å. Atoms tagged 0 stayed where the potentials put them, and those tagged 2 moved as one body. The undoped stacks' and crystalline oxides' values were calculated beforehand in the DFT code, with the same PAW files. A threshold shift is the vacuum step of a blank, which is the same stack with a layer of HfO₂, less this stack's.", "check_against_measurements": "This method missed its check: for six elements, differences between mean shifts were 0.32 V off, where 0.25 was allowed and predicting no change gives 0.44. That supports a large change's direction, and not its size. The other quantities are unchecked. No measured shift was compared for Ca. No measured shift was compared for Na.", "limits": "There is no silicon channel, gate metal or fixed charge, and the layer was put at the interface by hand. The potentials have no explicit long-range electrostatics. PET-MAD's energies favour large dipoles more than r²SCAN's do, so it probably exaggerates differences between layers. The slab's free faces can set its gap. The melt's height is fixed by an assumed volume for each oxide, which the added thickness mostly repeats.", "note": "This is one small glass. Its step scatters from glass to glass by 0.6 to 1.2 V, depending on the layer, so only the mean of many is a prediction. A state's shares are as the DFT code divides it among the atoms, and another division would give other shares.", "zero_of_the_shifts": "The blank only adds HfO₂ to HfO₂, which should shift nothing, yet its vacuum step lies 0.26 ± 0.05 V from that of the stack with no layer, for an unknown cause. So the zero of these shifts is unsure by about that much, and those from the blank were mostly more negative than the measured ones.", "threshold_shift_of_all_cells_V": {"mean": -1.138, "standard_error": 0.086, "cells": 128, "mean_from_the_stack_with_no_layer": -0.874}, "r2SCAN": {"vacuum_step_hafnia_less_silica_eV": 0.162, "slab_gap_eV": 3.78, "highest_filled_state_shares": {"O": 0.95, "Si": 0.0, "Hf": 0.05, "Ca": 0.0, "Na": 0.0}, "lowest_empty_state_shares": {"O": 0.6, "Si": 0.16, "Hf": 0.01, "Ca": 0.2, "Na": 0.03}, "threshold_shift_V": -2.085, "largest_force_left_eV_per_angstrom": 0.074, "dopants": {"Ca": {"effective_coordination_number": 4.54, "oxygen_bond_angstrom": 2.357, "share_of_its_oxygens_on_Si": 0.56, "share_of_its_oxygens_on_Hf": 0.64}, "Na": {"effective_coordination_number": 4.29, "oxygen_bond_angstrom": 2.401, "share_of_its_oxygens_on_Si": 0.56, "share_of_its_oxygens_on_Hf": 0.67}}, "Si_O_Si_bridges": 41, "oxygens_on_one_Si": 15, "O_O_bonds": 0}, "structure_from_the_learned_potentials": {"cell_angstrom": [10.5, 10.5, 29.0], "elements": "O O O O O Si O Si O O O O Si O Si O Si O Si O O O O Si O Si Si Si O Si O O O Si O Si Si O Si Si O O Si O O Si O Si O O O O O O O Si Si O O O O Si O O O O O O Si O O Si O O O O Hf O Hf Hf Hf Hf O O O O O O O Hf O O O O O O Hf O Hf Hf O O O O O O Hf O O O O Hf O Hf O O O Hf O Hf O O O O Hf O O O O O Hf Hf Hf O O Hf Hf O O Hf O Hf Hf Hf Ca O Ca Ca O Na Ca O Na O O Ca O Ca O", "tags": "111010001010100110011111111010010001111111010010001100111010000001000010112111222221212221211121221211112122112121212222221122122212111112112112111111111111111", "positions_angstrom": [[0.563, 3.0, 12.152], [2.465, 7.64, 10.077], [6.213, 4.449, 11.611], [7.817, 4.798, 8.22], [3.871, 3.311, 12.424], [1.522, 1.25, 6.469], [5.402, 3.393, 7.963], [4.64, 0.647, 6.6], [10.32, 6.902, 14.324], [2.52, 8.545, 5.649], [4.118, 4.061, 10.01], [1.077, 5.396, 6.95], [5.083, 10.255, 9.477], [9.558, 6.74, 8.181], [8.636, 4.002, 7.064], [8.895, 2.887, 13.687], [2.474, 6.433, 11.163], [3.071, 0.876, 6.355], [10.462, 2.067, 8.823], [0.83, 10.368, 10.978], [9.413, 4.808, 10.149], [7.719, 6.964, 10.033], [1.697, 7.025, 12.49], [0.255, 4.279, 11.016], [9.404, 1.043, 9.46], [9.75, 0.085, 10.777], [0.574, 7.882, 15.4], [1.106, 8.886, 6.367], [7.013, 6.305, 14.783], [4.436, 5.568, 5.968], [0.708, 10.421, 5.906], [0.726, 3.025, 9.867], [4.964, 9.688, 5.967], [10.241, 6.297, 6.762], [1.336, 2.779, 5.864], [7.324, 8.543, 10.459], [4.628, 4.456, 11.571], [0.453, 1.219, 14.089], [5.63, 10.396, 12.251], [10.066, 2.018, 13.007], [3.949, 5.974, 11.63], [10.205, 5.26, 12.366], [2.011, 4.146, 6.496], [8.77, 9.3, 10.525], [1.316, 8.785, 7.993], [4.153, 4.334, 8.448], [6.353, 0.953, 13.226], [5.995, 3.208, 6.439], [0.04, 7.7, 5.984], [4.352, 5.691, 7.589], [1.609, 5.164, 10.672], [5.535, 0.691, 10.73], [7.597, 3.036, 6.333], [9.241, 5.176, 6.095], [3.444, 9.974, 9.714], [0.742, 5.965, 13.39], [6.284, 5.06, 15.532], [9.753, 3.099, 7.805], [6.52, 9.0, 11.845], [5.626, 4.54, 5.574], [3.855, 8.33, 7.888], [4.02, 8.399, 6.258], [4.667, 7.1, 5.522], [5.421, 1.825, 5.835], [1.115, 1.322, 8.014], [6.212, 9.078, 9.336], [2.792, 3.655, 7.849], [5.012, 0.698, 8.185], [2.661, 8.774, 8.91], [3.067, 4.83, 5.454], [4.099, 10.157, 12.65], [8.626, 5.834, 9.15], [7.443, 10.376, 17.844], [6.846, 5.069, 17.063], [2.229, 2.023, 23.544], [6.694, 3.689, 14.703], [3.997, 9.757, 19.388], [4.122, 0.428, 17.818], [7.479, 8.42, 23.118], [2.227, 5.834, 22.022], [0.479, 8.421, 23.12], [0.479, 3.17, 23.12], [7.479, 6.947, 21.729], [7.714, 7.439, 18.461], [0.478, 9.672, 21.535], [8.328, 10.205, 14.875], [0.479, 1.699, 21.73], [5.73, 7.275, 23.544], [0.479, 4.422, 21.537], [7.498, 1.622, 14.784], [9.227, 9.714, 23.491], [9.244, 5.332, 19.788], [2.461, 8.725, 18.619], [9.884, 8.481, 16.297], [9.228, 2.023, 23.543], [0.085, 7.858, 19.012], [3.979, 8.42, 23.121], [7.478, 1.698, 21.729], [2.739, 5.036, 16.058], [5.728, 5.834, 22.022], [9.255, 0.127, 19.831], [5.79, 0.438, 19.886], [5.716, 5.539, 19.887], [4.672, 3.123, 18.337], [2.228, 7.274, 23.546], [0.908, 5.101, 17.544], [5.728, 0.585, 22.019], [9.228, 7.273, 23.545], [3.495, 5.804, 17.792], [2.321, 3.362, 19.556], [3.976, 4.42, 21.538], [0.604, 9.699, 19.346], [7.478, 9.671, 21.534], [1.679, 6.941, 18.265], [3.977, 9.67, 21.536], [5.435, 8.42, 19.315], [2.226, 9.715, 23.494], [2.228, 0.585, 22.02], [0.479, 6.948, 21.731], [9.229, 0.585, 22.018], [5.728, 2.024, 23.544], [5.728, 4.466, 23.496], [2.608, 3.107, 16.069], [10.457, 2.659, 18.56], [7.478, 3.17, 23.12], [3.979, 1.698, 21.731], [1.793, 7.128, 16.139], [3.978, 6.946, 21.733], [7.476, 4.421, 21.537], [2.226, 4.465, 23.497], [7.432, 5.509, 18.9], [9.229, 5.834, 22.021], [7.212, 9.18, 19.427], [2.207, 0.384, 19.926], [7.486, 2.667, 18.593], [5.817, 1.563, 18.041], [3.906, 4.593, 19.367], [9.228, 4.463, 23.493], [0.326, 0.205, 17.548], [10.154, 10.5, 15.587], [5.729, 9.716, 23.493], [0.541, 4.298, 19.408], [8.955, 1.448, 18.232], [3.979, 3.169, 23.121], [2.328, 1.832, 17.972], [1.627, 5.013, 14.296], [4.436, 2.682, 14.617], [7.708, 8.133, 16.098], [9.234, 0.986, 12.031], [0.08, 3.476, 15.861], [7.84, 4.932, 13.07], [4.637, 5.01, 15.362], [6.774, 2.72, 10.14], [2.107, 5.858, 19.933], [9.082, 1.752, 16.202], [2.542, 2.028, 11.065], [5.977, 1.549, 16.027], [2.044, 9.394, 12.656], [1.097, 9.229, 14.656]]}, "structure_after_r2SCAN": {"cell_angstrom": [10.5, 10.5, 29.0], "elements": "O O O O O Si O Si O O O O Si O Si O Si O Si O O O O Si O Si Si Si O Si O O O Si O Si Si O Si Si O O Si O O Si O Si O O O O O O O Si Si O O O O Si O O O O O O Si O O Si O O O O Hf O Hf Hf Hf Hf O O O O O O O Hf O O O O O O Hf O Hf Hf O O O O O O Hf O O O O Hf O Hf O O O Hf O Hf O O O O Hf O O O O O Hf Hf Hf O O Hf Hf O O Hf O Hf Hf Hf Ca O Ca Ca O Na Ca O Na O O Ca O Ca O", "tags": "111010001010100110011111111010010001111111010010001100111010000001000010112111222221212221211121221211112122112121212222221122122212111112112112111111111111111", "positions_angstrom": [[0.293, 2.988, 12.203], [2.435, 7.62, 10.058], [6.035, 4.489, 11.88], [7.817, 4.798, 8.22], [3.663, 3.298, 12.395], [1.522, 1.25, 6.469], [5.402, 3.393, 7.963], [4.64, 0.647, 6.6], [10.051, 6.952, 14.278], [2.52, 8.545, 5.649], [4.107, 4.208, 10.018], [1.077, 5.396, 6.95], [5.046, 10.267, 9.482], [9.558, 6.74, 8.181], [8.636, 4.002, 7.064], [8.438, 2.89, 13.555], [2.349, 6.463, 11.199], [3.071, 0.876, 6.355], [10.462, 2.067, 8.823], [0.723, 10.428, 11.132], [9.388, 4.808, 10.136], [7.694, 6.961, 10.024], [1.482, 7.117, 12.452], [0.144, 4.279, 11.075], [9.435, 0.978, 9.398], [9.658, 0.098, 10.774], [0.172, 7.924, 15.446], [1.106, 8.886, 6.367], [6.624, 6.436, 14.986], [4.436, 5.568, 5.968], [0.708, 10.421, 5.906], [0.68, 2.998, 9.926], [4.964, 9.688, 5.967], [10.241, 6.297, 6.762], [1.336, 2.779, 5.864], [7.271, 8.525, 10.468], [4.469, 4.485, 11.628], [-0.003, 1.258, 14.161], [5.498, 10.3, 12.286], [9.712, 2.055, 13.012], [3.781, 5.993, 11.766], [10.044, 5.275, 12.39], [2.011, 4.146, 6.496], [8.716, 9.285, 10.54], [1.316, 8.785, 7.993], [4.153, 4.334, 8.448], [6.158, 0.941, 13.225], [5.995, 3.208, 6.439], [0.04, 7.7, 5.984], [4.352, 5.691, 7.589], [1.505, 5.161, 10.754], [5.434, 0.631, 10.795], [7.597, 3.036, 6.333], [9.241, 5.176, 6.095], [3.397, 9.996, 9.693], [0.554, 6.053, 13.378], [5.934, 5.164, 15.721], [9.753, 3.099, 7.805], [6.466, 8.958, 11.866], [5.626, 4.54, 5.574], [3.855, 8.33, 7.888], [4.02, 8.399, 6.258], [4.667, 7.1, 5.522], [5.421, 1.825, 5.835], [1.115, 1.322, 8.014], [6.174, 9.087, 9.351], [2.792, 3.655, 7.849], [5.012, 0.698, 8.185], [2.661, 8.774, 8.91], [3.067, 4.83, 5.454], [3.982, 9.977, 12.667], [8.626, 5.834, 9.15], [6.959, 10.433, 17.894], [6.451, 5.172, 17.261], [1.742, 2.106, 23.661], [6.435, 3.821, 14.896], [3.514, 9.845, 19.507], [3.651, 0.479, 17.896], [6.991, 8.503, 23.234], [1.74, 5.917, 22.139], [-0.009, 8.504, 23.237], [-0.009, 3.253, 23.236], [6.992, 7.03, 21.846], [7.262, 7.6, 18.626], [-0.01, 9.755, 21.652], [7.893, 10.276, 15.003], [-0.008, 1.782, 21.846], [5.242, 7.358, 23.66], [-0.008, 4.505, 21.654], [7.098, 1.716, 14.903], [8.739, 9.797, 23.608], [8.782, 5.422, 19.906], [1.99, 8.798, 18.745], [9.433, 8.487, 16.288], [8.74, 2.106, 23.66], [-0.391, 7.937, 19.102], [3.492, 8.503, 23.237], [6.99, 1.78, 21.846], [2.352, 5.148, 16.185], [5.24, 5.917, 22.138], [8.76, 0.204, 19.923], [5.311, 0.542, 19.972], [5.221, 5.64, 20.006], [4.185, 3.188, 18.435], [1.741, 7.356, 23.662], [0.458, 5.176, 17.658], [5.24, 0.668, 22.136], [8.741, 7.356, 23.662], [3.057, 5.898, 17.923], [1.842, 3.445, 19.666], [3.489, 4.503, 21.655], [0.129, 9.764, 19.472], [6.99, 9.754, 21.65], [1.203, 7.019, 18.385], [3.489, 9.753, 21.653], [4.958, 8.52, 19.445], [1.738, 9.798, 23.61], [1.74, 0.668, 22.137], [-0.009, 7.031, 21.847], [8.741, 0.668, 22.135], [5.241, 2.107, 23.661], [5.24, 4.549, 23.612], [2.165, 3.223, 16.165], [9.974, 2.749, 18.61], [6.991, 3.252, 23.237], [3.491, 1.781, 21.847], [1.355, 7.18, 16.246], [3.49, 7.029, 21.85], [6.989, 4.504, 21.653], [1.738, 4.548, 23.613], [6.97, 5.696, 19.086], [8.741, 5.917, 22.138], [6.716, 9.331, 19.564], [1.723, 0.473, 20.027], [7.011, 2.662, 18.657], [5.331, 1.632, 18.096], [3.44, 4.666, 19.495], [8.74, 4.546, 23.61], [-0.172, 0.226, 17.638], [9.726, 10.537, 15.666], [5.241, 9.798, 23.61], [0.066, 4.362, 19.529], [8.496, 1.493, 18.308], [3.491, 3.252, 23.238], [1.888, 1.919, 18.094], [1.501, 5.179, 14.292], [4.01, 2.875, 14.731], [7.201, 8.323, 16.31], [8.981, 1.038, 11.928], [-0.328, 3.527, 16.193], [7.61, 5.142, 13.315], [4.288, 5.056, 15.541], [6.901, 2.362, 11.507], [1.625, 5.937, 20.04], [8.664, 1.828, 16.255], [2.364, 1.942, 11.124], [5.496, 1.646, 16.044], [1.866, 9.399, 12.835], [0.731, 9.288, 14.755]]}, "run_times": ["melt and quench of 2 cells with the learned potential PET-MAD, 64 runs (159 atoms): 2,047 to 5,089 s each on 4 vCPUs (AMD EPYC, Intel Xeon).", "r²SCAN relaxation, 128 runs (159 atoms): 94 to 1,174 s each on 16 vCPUs (AMD EPYC, Intel Xeon).", "HSE06 single point, 4 runs (159 atoms): 416 to 817 s each on 16 vCPUs (AMD EPYC, Intel Xeon)."]}